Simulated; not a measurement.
{"formula": "Au3(AsF6)2F6", "space_group": "P2_1/c", "property": "refractive index and optical absorption", "method": {"name": "r²SCAN+rVV10 by independent particles, moved to HSE06's gap, without excitons, local fields, phonons or spin–orbit coupling", "program": "dft", "known_error": "We have no test on magnets, and in our tests on 54 other crystals with direct gaps over 1.2 eV, it missed the refractive index measured below the gap by 3% on average."}, "notes": ["Spin–orbit coupling, which is left out, narrows the band gap by an estimated 0.16 eV, and may move the onsets by as much.", "The onsets share the error of HSE06's gap. We have no test on such magnets, and in our tests on 44 magnetic insulators of 3d metals HSE06 missed the measured gap by 0.7 eV on average.", "Coordinates of k are in the reciprocal axes of the conventional cell.", "The remaining notes are on the crystal's structure and ground state.", "Without a U, the gap in r²SCAN+rVV10 of a compound with moments on an open d shell can be several times too narrow.", "With spin–orbit coupling a gap in r²SCAN+rVV10 is usually too narrow, so it needn't be nearer the real one than the gap without.", "r²SCAN+rVV10 can choose the wrong magnetic order, or give one to a crystal that really has none."], "caution": "Some of these results are doubtful; see the notes after them.", "structure": {"cell": {"a": 8.798, "b": 8.215, "c": 9.839, "beta": 119.98}, "sites": [["Au", "2a", 0, 0, 0], ["Au", "4e", 0.1706, 0.1617, 0.3755], ["As", "4e", 0.3619, 0.6253, 0.2245], ["F", "4e", 0.0996, 0.2184, 0.6901], ["F", "4e", 0.1421, 0.5316, 0.7505], ["F", "4e", 0.1989, 0.1371, 0.9928], ["F", "4e", 0.1863, 0.6263, 0.2576], ["F", "4e", 0.2146, 0.0267, 0.5592], ["F", "4e", 0.2546, 0.7293, 0.5808], ["F", "4e", 0.4439, 0.0419, 0.8415], ["F", "4e", 0.4774, 0.7363, 0.8686], ["F", "4e", 0.486, 0.105, 0.3349]], "relaxed_in": "r²SCAN+rVV10", "starting_structure": "a guess, made by putting other elements into another crystal's structure, and relaxing or resizing it with learned potentials"}, "values": {"refractive_index_at_long_wavelengths": 1.69, "electronic_permittivity": 2.84, "refractive_index_at_589_nm": 1.75, "refractive_index_at_589_nm_by_polarisation": {"nearly perpendicular to the bc plane": 1.58, "along b": 1.8, "at 8° from c": 1.85}, "birefringence_at_long_wavelengths": 0.205, "birefringence_at_589_nm": 0.262, "abbe_number": null, "onset_of_direct_absorption_at_1_per_μm_eV": 2.72, "onset_above_band_gap_eV": 0.0, "onset_of_direct_absorption_at_10_per_μm_eV": 2.73, "direct_absorption_at_589_nm_per_μm": 0, "efficiency_of_an_ideal_solar_cell_0.5_μm_thick_by_direct_absorption_percent": 4.0}, "ground_state": {"method": "r²SCAN+rVV10", "program": "dft", "energy_above_hull_meV_per_atom": 0, "magnetic_order": "antiferromagnetic"}, "notes_on_the_results": {"notes": ["Every transition is moved up by 1.52 eV, which makes the least direct gap 2.72 eV, as in HSE06. That is also its band gap.", "The transition across r²SCAN+rVV10's least direct gap, at the zone-boundary point k = (0.5, 0.5, −0.5), is forbidden or nearly so: its Kane energy 2|p|²/m is under 0.01 eV. No transition at that point up to 3.0 eV higher has a mean Kane energy of 1 eV. But absorption is strong just above that gap, so the transition across the least direct gap doesn't describe the edge.", "Some polarisation reaches 1 per μm at 2.72 eV, but from 2.85 to 3.30 eV none does, and only at 3.34 eV do they all. The first polarisation lies along c and the last at 40° from a, 79° apart. In between, the strongest absorption falls back to 0.00 per μm, at 2.98 eV.", "Up to 10 eV, the mean ε₂, smoothed by 0.1 eV, has 5 peaks, of which the lowest in energy and the most prominent are 1.3 at 3.4 eV, 0.92 at 5.3 eV, 1.5 at 6.4 eV and 2.2 at 7.7 eV.", "The mean index rises by 0.1020 from 656 to 486 nm, for an Abbe number of 7.3, which doesn't count, since the crystal absorbs at or near those wavelengths.", "Sunlight (AM1.5G) offers 3.8 mA/cm² above the band gap of 2.72 eV, of which a film 500 nm thick on a mirror, with no reflection at its front, absorbs 1.8. With only the radiative loss of a perfect absorber with that gap, a film's efficiency would be 4.0%. That is as uncertain as the absorption near the edge.", "The shift exceeds the gap that it corrects, so the strength of the absorption near the edge is uncertain. Where that absorption is strong, the index is uncertain too, even at long wavelengths. In a magnet one shift for all transitions is crude, and those within an ion's own shell, which colour many such crystals, are missing. Local fields would lower the index and the absorption most for light polarised perpendicular to its layers. In our tests on four layered semiconductors, that index less the one within the layers was 0.2 to 0.6 too high, so a large birefringence may be half the real one, and a small one many times too small or of the wrong sign. If p, d or f levels of Au form a band edge, spin–orbit coupling mixes them, which can brighten a weak or forbidden transition, though not one that parity forbids, and can shrink the spread between polarisations.", "A weaker band lies below the main absorption, and the onset at 1 per μm may be either's.", "The remaining notes are on the crystal's structure and ground state.", "The ground state's band edges weren't searched for again with spin–orbit coupling, so its gap with that may be too wide."]}, "run_times": {"this_property": ["HSE06 single point with band energies (46 atoms, 20 k-points, bands at 8 k-points, spin-polarised): 1.9 min on 32 vCPUs (AMD EPYC).", "r²SCAN+rVV10 single point with independent-particle optics (46 atoms, 72 k-points, 36-point k-mesh for the optics, 347 bands, k·p interpolation between the k-points, spin-polarised): 3.6 min on 16 vCPUs (AMD EPYC).", "r²SCAN+rVV10 single point with independent-particle optics (46 atoms, 72 k-points, 1 k-point for the optics, 58 empty bands, spin-polarised): 3.1 min on 16 vCPUs (AMD EPYC).", "Together these used 2.8 vCPU-hours."]}}